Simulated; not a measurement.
{"material": "Li4Ba3Sb4", "space_group": "Immm (71)", "method": "Plane-wave PAW DFT in our DFT code, on a perfect, fully ordered crystal, which may really be disordered, or stable only at another pressure or temperature. The main method, r²SCAN, relaxed it at 0 K within its space group, and searched its primitive cell for a lower electronic or magnetic state. Its Fermi surface is in r²SCAN, PBEsol, LAK (the meta-GGA of Lebeda, Aschebrock and Kümmel), HSE06 and r²SCAN with spin–orbit coupling, all from that structure and any moments, with no further search. Spin–orbit coupling is left out unless it's named. The interpolated bands were cut into sheets at a row of energies, for a thermal mean at 295 K, and Chambers's formula was summed over the electrons' semiclassical orbits on them, without magnetic breakdown. Except in any section on phonons, the scattering isn't calculated. Every state is assumed to have either the same mean free path λ or the same relaxation time, whose size then cancels from the weak-field Hall coefficient. The Hall tensors for assumed scattering in r²SCAN, PBEsol, LAK and r²SCAN with spin–orbit coupling, at 295 and 0 K, and any bands' parts of them, come instead from further runs, in which our own code summed the weak-field limit of Chambers's formula over the sheets' triangles, with no orbits. Those sheets were cut at the usual accuracy.", "definitions": "The Hall tensor R is that of E = (R B) × J, and is negative for electrons. Its mean is a third of its trace. The Hall density is 1/|eR|, from that mean, and counts the carriers only for a single round pocket. ρλ is the resistivity times an equal path, and its mean is that of the mean conductivity. The Hall mobility is the size of the mean R over the mean resistivity, so in an anisotropic metal it mixes directions. It's left out where the anisotropy is extreme, or puts it above the mobility for every choice of axes. The ballistic conductance is per area of the named plane. x lies along a, y in the plane of a and b, and z at right angles to both.", "tests": "Our tests, as shares of a Hall tensor's largest component (or of 0.5e-10 m³/C, if that is more), for assumed scattering: in the main method, finer meshes and sheets moved about 4,000 metals' tensors at 0 K by a median 0.3%, about one in 100 by over 10%, and the worst by 56%. Our own sum over the triangles stands in for the orbits where the usual sheets failed, where ρλ differs over tenfold between directions, or where the tensors at 0 and 295 K lie very far apart. In PBEsol, VASP with BoltzTraP2 repeated 131 cells of up to 8 atoms within a median 2.5% for equal paths and 5% for equal times, though a tenth were over about 20% off, and the worst 73%. The finer settings moved the mean transverse magnetoresistance at 100 T nm by a median 0.3% of itself and up to 20%, where it's over 0.001%. HSE06's k-mesh is twice as coarse as the others', and neither it nor the phonons' meshes were tested.", "lab_check": "Our Hall coefficients missed their lab check, which was fixed beforehand for equal paths. In 15 nonmagnetic compounds at room temperature, two of them silicides and none an aluminide, the main method's differed from the measured ones by a median 59%, with one sign wrong, and 5 of 14 elements' signs were wrong too. For equal times the compounds' differed by 57%, with no sign wrong. With the phonons' own scattering they differed by 39%, with no sign wrong, in the 14 that gave a value. Most of the measurements are of films or were read off figures, and three doubtful ones were left out. Other studies of three of our worst misses, which we looked for only afterwards, differ from those used by up to tenfold and lie nearer to ours, so these figures may overstate our errors up to twofold.", "doubts": ["Dispersion may matter to its structure, and was left out, so any weakly bound layers or chains may lie too far apart.", "Some of these results are doubtful; see the notes after them."], "with_the_phonons'_scattering": "Its phonons weren't calculated, so its stability is unchecked too.", "Hall_coefficient_at_295_K_for_assumed_scattering_1e-10_m3_C": {"r²SCAN": {"equal_mean_free_paths": {"field along a": 654.0, "field along b": 1030.0, "field along c": -57.8, "mean": 542.0}, "equal_relaxation_times": {"field along a": 588.0, "field along b": 1030.0, "field along c": 211.0, "mean": 608.0}}, "PBEsol": {"equal_mean_free_paths": {"field along a": 79.7, "field along b": 308.0, "field along c": 39.6, "mean": 142.0}, "equal_relaxation_times": {"field along a": 49.3, "field along b": 220.0, "field along c": 30.1, "mean": 99.9}}, "LAK": {"equal_mean_free_paths": {"field along a": 2320.0, "field along b": 3310.0, "field along c": 46.7, "mean": 1890.0}, "equal_relaxation_times": {"field along a": 1850.0, "field along b": 2980.0, "field along c": 692.0, "mean": 1840.0}}, "r²SCAN with spin–orbit coupling": {"equal_mean_free_paths": {"field along a": 224.0, "field along b": 969.0, "field along c": 12.8, "mean": 402.0}, "equal_relaxation_times": {"field along a": 124.0, "field along b": 839.0, "field along c": 82.9, "mean": 349.0}}}, "no_result": {"HSE06": "It has a gap, or at least no Fermi surface that could be resolved at 0 K."}, "its_mean_for_equal_paths": {"sign": "All 4 methods with a value have it positive, though they share that assumption.", "range_across_methods_1e-10_m3_C": 1750.0, "as_percent_of_their_mean_size": 230.0}, "from_that_mean": {"r²SCAN": {"sign": "as of holes", "Hall_density_1e22_per_cm3": 0.0115, "Hall_density_per_atom": 0.00335}, "PBEsol": {"sign": "as of holes", "Hall_density_1e22_per_cm3": 0.0438, "Hall_density_per_atom": 0.0127, "Hall_mobility_for_each_nm_of_path_cm2_V_s": 10.6}, "LAK": {"sign": "as of holes", "Hall_density_1e22_per_cm3": 0.0033, "Hall_density_per_atom": 0.000961}, "r²SCAN with spin–orbit coupling": {"sign": "as of holes", "Hall_density_1e22_per_cm3": 0.0155, "Hall_density_per_atom": 0.00451, "Hall_mobility_for_each_nm_of_path_cm2_V_s": 12.9}}, "by_band_in_r²SCAN_for_equal_paths": {"about": "The bands near the Fermi level, upwards in energy, but for those with next to no part. Two that a screw axis sticks together on a face of the zone count as one.", "bands": [{"percent_of_the_conductivity": 0.0, "part_of_the_mean_Hall_coefficient_1e-10_m3_C": 0.012}, {"percent_of_the_conductivity": 0.0, "part_of_the_mean_Hall_coefficient_1e-10_m3_C": 4.33}, {"percent_of_the_conductivity": 48.2, "part_of_the_mean_Hall_coefficient_1e-10_m3_C": 757.0}, {"percent_of_the_conductivity": 51.8, "part_of_the_mean_Hall_coefficient_1e-10_m3_C": -220.0}]}, "magnetoresistance": {"about": "The rise of the resistivity in a field, in % and to no finer than 0.001, for equal paths. It depends only on the field times the path. A mean is over fields and currents along x, y and z. These values have no lab check.", "transverse_mean": {"r²SCAN": {"100 T nm": 3.6, "1000 T nm": 180.0}, "PBEsol": {"100 T nm": 6.0, "1000 T nm": 170.0}, "LAK": {"100 T nm": 5.0, "1000 T nm": 250.0}, "r²SCAN with spin–orbit coupling": {"100 T nm": 4.6, "1000 T nm": 230.0}}, "longitudinal_mean": {"r²SCAN": {"100 T nm": 0.24, "1000 T nm": 1.8}, "PBEsol": {"100 T nm": 1.8, "1000 T nm": 16.0}, "LAK": {"100 T nm": 0.21, "1000 T nm": 1.5}, "r²SCAN with spin–orbit coupling": {"100 T nm": 0.16, "1000 T nm": 2.3}}, "in_r²SCAN_at_100_T_nm": {"field along x": {"current along x": 0.15, "current along y": 0.65, "current along z": 2.9}, "field along y": {"current along x": 0.26, "current along y": 0.042, "current along z": 1.5}, "field along z": {"current along x": 8.2, "current along y": 8.3, "current along z": 0.54}}}, "Fermi_surface": {"r²SCAN": {"rho_lambda_1e-16_ohm_m2": {"along a": 497.0, "along b": 232.0, "along c": 5370.0, "mean": 461.0}, "mean_speed_1e5_m_s": 2.76, "ballistic_conductance_1e15_S_m2": {"(001)": 0.00352, "(100)": 0.0149, "(010)": 0.0249, "(110)": 0.0188, "(101)": 0.0143, "(011)": 0.0226, "(111)": 0.0182}}, "PBEsol": {"rho_lambda_1e-16_ohm_m2": {"along a": 129.0, "along b": 73.6, "along c": 967.0, "mean": 134.0}, "mean_speed_1e5_m_s": 3.53, "ballistic_conductance_1e15_S_m2": {"(001)": 0.014, "(100)": 0.0541, "(010)": 0.08, "(110)": 0.0657, "(101)": 0.0522, "(011)": 0.0732, "(111)": 0.0639}}, "LAK": {"rho_lambda_1e-16_ohm_m2": {"along a": 1140.0, "along b": 568.0, "along c": 12900.0, "mean": 1100.0}, "mean_speed_1e5_m_s": 2.43, "ballistic_conductance_1e15_S_m2": {"(001)": 0.00143, "(100)": 0.00643, "(010)": 0.0103, "(110)": 0.00789, "(101)": 0.00618, "(011)": 0.00933, "(111)": 0.00765}}, "r²SCAN with spin–orbit coupling": {"rho_lambda_1e-16_ohm_m2": {"along a": 323.0, "along b": 167.0, "along c": 1710.0, "mean": 311.0}, "mean_speed_1e5_m_s": 2.73, "ballistic_conductance_1e15_S_m2": {"(001)": 0.00637, "(100)": 0.0226, "(010)": 0.035, "(110)": 0.0277, "(101)": 0.0217, "(011)": 0.0322, "(111)": 0.027}}}, "at_0_K": {"Hall_coefficient_1e-10_m3_C": {"r²SCAN": {"equal_mean_free_paths": {"field along a": 707.0, "field along b": 1110.0, "field along c": -418.0, "mean": 467.0}, "equal_relaxation_times": {"field along a": 826.0, "field along b": 1410.0, "field along c": 381.0, "mean": 872.0}}, "PBEsol": {"equal_mean_free_paths": {"field along a": 66.6, "field along b": 419.0, "field along c": 54.7, "mean": 180.0}, "equal_relaxation_times": {"field along a": 67.6, "field along b": 287.0, "field along c": 39.6, "mean": 131.0}}, "LAK": {"equal_mean_free_paths": {"field along a": -35300.0, "field along b": 16100.0, "field along c": -26600.0, "mean": -15300.0}, "equal_relaxation_times": {"field along a": 31800.0, "field along b": 74900.0, "field along c": 34000.0, "mean": 46900.0}}, "HSE06": "It has a gap, or at least no Fermi surface that could be resolved at 0 K.", "r²SCAN with spin–orbit coupling": {"equal_mean_free_paths": {"field along a": 435.0, "field along b": 1600.0, "field along c": -90.4, "mean": 649.0}, "equal_relaxation_times": {"field along a": 297.0, "field along b": 1230.0, "field along c": 202.0, "mean": 577.0}}}, "largest_change_of_a_component_with_finer_meshes_and_sheets_in_r²SCAN": {"equal_mean_free_paths": {"1e-10_m3_C": 0.97, "percent_of_the_largest_component": 0.1}, "equal_relaxation_times": {"1e-10_m3_C": 1.6, "percent_of_the_largest_component": 0.1}}}, "copper_calculated_likewise": {"Hall_coefficient_at_295_K_1e-10_m3_C": {"with_the_phonons'_scattering": {"r²SCAN": -0.399, "PBEsol": -0.389, "RPBE": -0.477}, "equal_mean_free_paths": {"r²SCAN": -0.357, "PBEsol": -0.358, "LAK": -0.35, "HSE06": -0.375}, "equal_relaxation_times": {"r²SCAN": -0.452, "PBEsol": -0.453, "LAK": -0.444, "HSE06": -0.472}}, "transverse_magnetoresistance_at_100_T_nm_percent": {"r²SCAN": 0.027, "PBEsol": 0.027, "LAK": 0.027, "HSE06": 0.028}}, "structure_in_r²SCAN": {"conventional_cell": {"lengths_A": [5.024, 7.6864, 16.5651], "angles_deg": [90.0, 90.0, 90.0]}, "primitive_vectors_A": [[-2.512, 3.8432, 8.2825], [2.512, -3.8432, 8.2825], [2.512, 3.8432, -8.2825]], "fractional_sites": [["Li", 0.6306, 0.3241, 0.3065], ["Li", 0.0176, 0.3241, 0.6935], ["Li", 0.9824, 0.6759, 0.3065], ["Li", 0.3694, 0.6759, 0.6935], ["Ba", 0.0, 0.0, 0.0], ["Ba", 0.3679, 0.8679, 0.5], ["Ba", 0.6321, 0.1321, 0.5], ["Sb", 0.6847, 0.5, 0.1847], ["Sb", 0.3153, 0.5, 0.8153], ["Sb", 0.2132, 0.2132, 0.0], ["Sb", 0.7868, 0.7868, 0.0]]}, "notes_on_the_results": {"doubts": ["In r²SCAN, LAK and r²SCAN with spin–orbit coupling its Fermi surface is small, so a slight shift of its bands or slight doping could change these values greatly.", "It has a gap, or nearly one, in HSE06, so it may be no metal. A hybrid's coarse mesh can open a false gap.", "For a field along at least one axis, the Hall coefficient's sign depends on the scattering.", "In r²SCAN its ρλ differs 23-fold between directions, so a polycrystal's Hall coefficient can lie far from this mean.", "In r²SCAN and LAK it conducts so poorly in some direction that the Hall components with the current or the Hall voltage along it, and so their mean, may be numerically unsure."]}, "run_times": ["r²SCAN relaxation of the crystal, with a search for lower electronic states, in our DFT code (11 atoms): 978 s on 32 vCPUs (Intel Xeon).", "r²SCAN Fermi sheets at 295 K, with their orbits in a magnetic field, in our DFT code (11 atoms): 53 s on 16 vCPUs (AMD EPYC).", "r²SCAN Fermi sheets at 0 K, with their orbits in a magnetic field, in our DFT code, 2 runs (11 atoms): 121 to 141 s each on 16 vCPUs (AMD EPYC, Intel Xeon).", "PBEsol Fermi sheets at 295 K, with their orbits in a magnetic field, in our DFT code (11 atoms): 185 s on 16 vCPUs (Intel Xeon).", "PBEsol Fermi sheets at 0 K, with their orbits in a magnetic field, in our DFT code (11 atoms): 45 s on 16 vCPUs (AMD EPYC).", "LAK Fermi sheets at 295 K, with their orbits in a magnetic field, in our DFT code (11 atoms): 104 s on 16 vCPUs (Intel Xeon).", "LAK Fermi sheets at 0 K, with their orbits in a magnetic field, in our DFT code (11 atoms): 100 s on 16 vCPUs (Intel Xeon).", "HSE06 Fermi sheets at 295 K, with their orbits in a magnetic field, in our DFT code (11 atoms): 158 s on 16 vCPUs (Intel Xeon).", "HSE06 Fermi sheets at 0 K, with their orbits in a magnetic field, in our DFT code (11 atoms): 121 s on 16 vCPUs (AMD EPYC).", "r²SCAN with spin–orbit coupling Fermi sheets at 295 K, with their orbits in a magnetic field, in our DFT code (11 atoms): 297 s on 16 vCPUs (Intel Xeon).", "r²SCAN with spin–orbit coupling Fermi sheets at 0 K, with their orbits in a magnetic field, in our DFT code (11 atoms): 289 s on 16 vCPUs (AMD EPYC 9755).", "r²SCAN Fermi sheets at 295 K, for the sum over their triangles, in our DFT code (11 atoms): 116 s on 16 vCPUs (AMD EPYC).", "PBEsol Fermi sheets at 295 K, for the sum over their triangles, in our DFT code (11 atoms): 417 s on 16 vCPUs (Intel Xeon).", "LAK Fermi sheets at 295 K, for the sum over their triangles, in our DFT code (11 atoms): 229 s on 16 vCPUs (AMD EPYC).", "r²SCAN with spin–orbit coupling Fermi sheets at 295 K, for the sum over their triangles, in our DFT code (11 atoms): 798 s on 16 vCPUs (Intel Xeon).", "r²SCAN Fermi sheets at 0 K, for the sum over their triangles, in our DFT code (11 atoms): 220 s on 16 vCPUs (Intel Xeon)."]}